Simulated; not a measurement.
{"formula": "Na3TbTm2Te6", "space_group": "C2/m", "property": "effective masses", "method": {"name": "r²SCAN+rVV10 without spin–orbit coupling or phonons, as the bare bands' conductivity masses, averaged over each edge's carriers at 300 K", "program": "Our DFT code and BoltzTraP2 26.3.1", "known_error": "We have no test with 4f electrons in the core, and in our tests against HSE06 with spin–orbit coupling, r²SCAN's mean masses were 8% off for the electrons of 12 semiconductors and 13% off for the holes of nine, which were mostly too light."}, "notes": ["A carrier's mass is the harmonic mean over directions.", "The distance to the next band is the least at one k-point, among the states within 0.1 eV of the edge.", "Spin–orbit coupling on its heavy atoms can change the masses markedly.", "Real 4f levels, which are left out, can lie within the gap, and then take the place of a band edge.", "Coordinates of k are in the reciprocal axes of the conventional cell.", "The remaining notes are on the crystal's structure and ground state.", "Tb and Tm are calculated as trivalent, with their 4f electrons held in the core, so those moments and levels are left out. Their PAW files are pslibrary's, regenerated with an added f projector that was set by agreement with VASP.", "Tm's empty 4f level may really lie below the conduction band, and narrow the gap.", "The gap in r²SCAN+rVV10 is typically 20 to 30% too narrow, by our tests.", "With spin–orbit coupling a gap in r²SCAN+rVV10 is usually too narrow, so it needn't be nearer the real one than the gap without.", "The ground state's values with spin–orbit coupling are our DFT code's without it, plus the changes that VASP finds in r²SCAN, since our DFT code can't add it with our PAW files that hold 4f electrons in the core."], "caution": "The crystal's structure or ground state is in some doubt; see the notes after the results.", "structure": {"cell": {"a": 7.555, "b": 13.086, "c": 7.837, "beta": 108.74}, "sites": [["Na", "2a", 0, 0, 0], ["Na", "4g", 0, 0.3349, 0], ["Tb", "2d", 0, 0.5, 0.5], ["Tm", "4h", 0, 0.1669, 0.5], ["Te", "4i", 0.2403, 0, 0.7333], ["Te", "8j", 0.2466, 0.3313, 0.7335]], "relaxed_in": "r²SCAN+rVV10", "starting_structure": "a calculated one from the Alexandria database"}, "values": {"electron_mass_mₑ": 0.45, "electron_masses_by_direction_mₑ": {"along a": 0.39, "along b": 0.39, "normal to the ab plane": 0.64}, "electron_density_of_states_mass_mₑ": 1.3, "effective_density_of_conduction_states_at_300_K_per_cm3": 3.7e+19, "conduction_bottom_at": "zone-boundary point k = (0.5, 0.5, −0.5)", "distance_to_the_next_conduction_band_eV": 0.31, "hole_mass_mₑ": 0.5, "hole_masses_by_direction_mₑ": {"along b": 0.36, "along a": 0.36, "normal to the ab plane": 2.5}, "hole_density_of_states_mass_mₑ": 1.0, "effective_density_of_valence_states_at_300_K_per_cm3": 2.7e+19, "valence_top_at": "Γ", "distance_to_the_next_valence_band_eV": 0.0}, "ground_state": {"method": "r²SCAN+rVV10", "program": "our DFT code", "energy_above_hull_meV_per_atom": 1, "magnetic_order_without_4f_moments": "none"}, "notes_on_the_results": {"notes": ["Two bands meet at the valence top, to within 5 meV.", "The remaining notes are on the crystal's structure and ground state.", "The ground state's band edges weren't searched for again with spin–orbit coupling, so its gap with that may be too wide."]}, "run_times": {"this_property": ["Our DFT code, r²SCAN+rVV10 single point with band energies, 6 runs (12 atoms, 3×3×3 k-mesh): from 11 s (bands at 53 k-points) to 36 s (bands at 320 k-points) on 16 vCPUs (Intel Xeon), summing to 2.4 min.", "BoltzTraP2, band interpolation and Boltzmann transport (12 atoms, 6 bands, 759 irreducible k-points): 39 s on 4 vCPUs (AMD EPYC).", "Together these used 40 vCPU-minutes."]}}